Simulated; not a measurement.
{"material": "amorphous Nb₇₁La₂₉ oxide", "nominal_atomic_percent": {"La": 9.03, "Nb": 22.12, "O": 68.85}, "how_its_cells_were_made": "The learned potential PET-MAD-S 1.6 cooled 6 melts of about 100 atoms (starting temperature 3600 to 4000 K) at 79 to 89 K/ps, with its pressure corrected to DFT's, to 45% of their starting temperature, and then to 300 K in a few ps. VASP, in r²SCAN+rVV10 without spin, then relaxed each glass's atoms and volume at 0 K. Springs kept the hot anions from pairing. So fast a quench leaves more disorder than a real glass has, and the composition may really crystallise or unmix.", "cell": "Number 6 of 6. One cell's values scatter about the glass's.", "atoms_in_the_cell": {"La": 9, "Nb": 21, "O": 66}, "structure": {"method": "A learned potential's quench, last relaxed in r²SCAN+rVV10 by our DFT code.", "cubic_cell_side_angstrom": 11.149, "positions_angstrom": {"La": [[9.95, 2.77, 8.85], [2.8, 2.73, 3.29], [8.82, 1.02, 3.94], [10.07, 8.54, 0.82], [5.05, 9.99, 9.56], [2.76, 3.83, 7.85], [10.95, 6.89, 7.46], [6.11, 6.93, 1.29], [7.8, 10.68, 7.19]], "Nb": [[2.0, 10.14, 1.12], [7.88, 5.02, 4.14], [3.89, 4.39, 0.2], [1.93, 0.47, 9.32], [10.92, 1.37, 1.15], [8.99, 6.17, 9.85], [10.75, 6.0, 3.28], [3.91, 8.7, 3.69], [0.0, 10.43, 7.06], [6.44, 6.96, 7.69], [7.96, 0.47, 11.05], [6.39, 3.26, 1.95], [0.79, 4.69, 0.05], [5.8, 2.7, 5.56], [3.1, 7.7, 6.75], [5.16, 11.08, 2.17], [7.08, 8.56, 4.32], [0.18, 3.68, 5.36], [3.79, 11.12, 6.6], [6.57, 3.63, 9.59], [0.83, 8.65, 4.48]], "O": [[4.18, 1.2, 5.31], [9.85, 9.13, 7.27], [0.63, 10.31, 8.94], [7.71, 6.78, 4.81], [7.94, 3.21, 3.16], [1.86, 0.15, 6.93], [2.36, 4.86, 10.06], [7.15, 1.38, 5.65], [4.49, 3.03, 1.53], [3.72, 9.49, 5.51], [5.24, 7.43, 3.69], [2.01, 3.21, 5.58], [6.03, 7.77, 9.24], [9.06, 5.87, 2.58], [0.2, 5.94, 1.28], [10.4, 2.16, 5.22], [0.1, 10.57, 1.57], [10.78, 5.12, 9.65], [11.02, 7.96, 2.92], [5.54, 9.97, 3.79], [0.54, 1.92, 2.68], [6.86, 8.43, 6.56], [6.35, 1.27, 2.69], [10.95, 3.1, 0.16], [2.62, 7.5, 4.65], [1.41, 8.6, 0.52], [8.15, 6.97, 0.1], [7.04, 2.29, 0.32], [6.31, 5.09, 8.47], [8.4, 4.31, 10.04], [7.42, 2.32, 8.64], [10.3, 7.54, 9.8], [9.97, 0.68, 7.32], [3.66, 0.73, 8.55], [0.86, 4.59, 3.64], [4.56, 3.43, 9.78], [8.38, 10.1, 0.79], [11.1, 10.22, 4.98], [11.07, 6.94, 5.04], [8.44, 6.53, 8.07], [2.05, 9.47, 3.16], [6.48, 5.13, 2.75], [5.47, 10.71, 7.3], [5.84, 10.97, 0.47], [3.42, 0.55, 2.24], [7.07, 4.2, 5.62], [2.14, 6.26, 7.44], [1.22, 8.62, 6.5], [9.65, 0.98, 10.36], [3.05, 10.42, 10.63], [4.76, 6.73, 6.74], [5.14, 3.27, 3.91], [8.17, 9.98, 4.78], [4.15, 9.18, 1.8], [9.13, 1.24, 1.68], [9.74, 4.82, 4.71], [2.21, 3.94, 1.2], [3.42, 8.94, 8.04], [11.12, 4.31, 7.11], [4.01, 6.13, 0.7], [4.82, 3.17, 7.0], [7.34, 10.78, 9.48], [7.64, 8.33, 2.63], [6.07, 4.58, 0.34], [1.4, 0.81, 0.07], [1.26, 2.19, 8.91]]}}, "density": {"method": "The volume that VASP's r²SCAN+rVV10 gave after the learned potential's quench.", "known_error": "It was 4% from the measured density (root mean square) in 45 oxide glasses and dense films.", "g_per_cm3": 5.1}, "thermal_conductivity": {"method": "Calculated by the harmonic theory of Allen and Feldman, in r²SCAN+rVV10 without spin, by our plane-wave PAW DFT code. That relaxed the cell's atoms again at its volume, to 0.003 eV/Å, and found its force constants by perturbation theory, at 500 eV and Γ. They were interpolated to 4×4×4 wavevectors, with the long-ranged forces of the Born charges. A mode's diffusivity sums its couplings to the others by the heat flux, and we gave that sum's delta function a Gaussian's standard deviation of 1.1 meV, which is four spacings of the lower half of the modes. The modes have Bose–Einstein statistics, and the structure is frozen at every temperature. Anharmonicity, the long free paths of sound waves, any electrons' heat and a film's interfaces are left out.", "known_error": "It usually reads low, and it failed its check on films. For about 55 bulk oxide glasses at room temperature, it gave a median 0.8 of the measured value, and 0.65 to 1.1 for eight in ten. About a quarter of those were measured as diffusivities, which we multiplied by our own heat capacities. For 19 oxide and nitride films the median was 0.8 too, but that range was 0.5 to 1.6, and it predicted the changes between one laboratory's films no better than assuming none. In–Zn and In–Ga–Zn oxides read 0.45 to 0.75, and no oxide of Hf or Zr could be checked. Other temperatures are nearly unchecked, and the cold values can be much lower still, as Si₃N₄'s was at 100 K.", "at_300_k_w_per_m_k": 0.721, "along_x_y_and_z_at_300_k_w_per_m_k": [0.795, 0.675, 0.692], "by_temperature_w_per_m_k": {"100 K": 0.391, "150 K": 0.517, "200 K": 0.607, "250 K": 0.673, "300 K": 0.721, "400 K": 0.783, "500 K": 0.818, "600 K": 0.84}}, "dielectric_response": {"method": "Perturbation theory in r²SCAN+rVV10 by our DFT code, on a shifted 2×2×2 mesh, with the ions' part from the harmonic modes at Γ. One soft mode can dominate that part in a cell.", "known_error": "These weren't themselves checked against measurements. In 356 oxide cells both constants were a median 2% above those of a method in VASP, whose static constant erred by about 25% against measured oxides. That one was 1.6 to 1.8 times too high for five of nine films with much La or Zr, and only 0.4 to 0.6 of the four highest measured constants, those of Nb₂O₅, SrTa₂O₆, LaLuO₃ and a bismuth borate.", "electronic_dielectric_constant": 4.37, "static_dielectric_constant": 21.1, "mean_born_charges_e": {"La": 4.61, "Nb": 5.56, "O": -2.4}}, "run_times": ["r²SCAN+rVV10 relaxation, perturbation theory with a field and Allen–Feldman sums in our DFT code (96 atoms): 589 s on 16 vCPUs (AMD EPYC)."]}